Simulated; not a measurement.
{"formula": "LiMgVO4", "space_group": "Cmcm", "property": "relaxed structure and ground state", "method": {"name": "RPBE", "program": "dft", "in_general": "The crystal is relaxed with density functional theory in a plane-wave PAW code, using RPBE, a GGA functional, with spin. DFT starts from a learned potential's guess (PET-MAD or PET-OMat) where that lies near the starting structure, and from the starting structure too where the guess goes far. A few collinear magnetic orders are tried wherever a moment survives, and the relaxation keeps the starting symmetry unless such an order lowers it. All this is at 0 K, for perfectly ordered crystals, without zero-point energy, spin–orbit coupling, a Hubbard U or long-range dispersion forces."}, "values": {"volume_Å3_per_atom": 11.5, "density_g_per_cm3": 3.02, "formation_energy_eV_per_atom": -2.399, "band_gap_eV": 3.44, "least_direct_gap_eV": 3.56, "magnetic_order": "none"}, "structure": {"cell": {"a": 5.765, "b": 8.765, "c": 6.371}, "sites": [["Li", "4c", 0, 0.3376, 0.25], ["Mg", "4a", 0, 0, 0], ["V", "4c", 0, 0.6457, 0.25], ["O", "8f", 0, 0.2419, 0.5328], ["O", "8g", 0.2436, 0.5224, 0.25]], "relaxed_in": "RPBE", "starting_structure": "a measured one from the Crystallography Open Database", "before_relaxation": {"space_group": "Cmcm", "cell": {"a": 5.628, "b": 8.612, "c": 6.238}, "sites": [["Li", "4c", 0, 0.3359, 0.25], ["Mg", "4a", 0, 0, 0], ["V", "4c", 0, 0.649, 0.25], ["O", "8f", 0, 0.2416, 0.5314], ["O", "8g", 0.2474, 0.5191, 0.25]]}}, "measured": ["Measured at 293 K: a = 5.628 Å, b = 8.612 Å and c = 6.238 Å (European Journal of Solid State and Inorganic Chemistry 25, 609, 1988; COD 4030193). The relaxed volume is 6.5% larger. In the measured cell, the relaxed fractional coordinates put every atom within 0.04 Å of its measured place."], "notes_on_the_results": {"notes": ["Relaxed LiMgVO₄: space group Cmcm, 14 atoms in the primitive cell, 11.50 Å³ per atom, 3.02 g/cm³", "Neighbours: Li has 4 O (2 at 1.99 and 2 at 2.14 Å) [LiO₄, with angles of 82, 109 and 130°]. Mg has 6 O (2 at 2.13 and 4 at 2.18 Å) [MgO₆ octahedron, angles 85 to 95°]. V has 4 O (2 at 1.70 and 2 at 1.77 Å) [VO₄ tetrahedron]. O1 has 1 V at 1.70 Å, 1 Li at 1.99 Å and 1 Mg at 2.13 Å. O2 has 1 V at 1.77 Å, 1 Li at 2.14 Å and 2 Mg at 2.18 Å. The shortest Li–V distance is 2.70 Å, Mg–Mg 3.19 Å, Li–Mg 3.36 Å and Mg–V 3.49 Å.", "Formation energy: −2.399 eV per atom, from bcc Li (space group Im-3m), hcp Mg (space group P6_3/mmc), bcc V (space group Im-3m) and O₂ molecules.", "Magnetism: no moments survive from a start with parallel spins.", "Band gap (RPBE): 3.44 eV, indirect, from the zone-boundary point k = (0, 1, 0) to Γ. The least direct gap is 3.56 eV, at Γ. Here k is in the reciprocal axes of the conventional cell."]}, "run_times": {"this_calculation": ["RPBE single point, 2 runs (14 atoms): 6 s (60 k-points, spin-polarised) and 10 s (240 k-points) on 4 vCPUs (AMD EPYC).", "RPBE relaxation (14 atoms, 60 k-points, 6 steps): 8 s on 4 vCPUs (AMD EPYC).", "RPBE single point with band energies, 2 runs (14 atoms, 60 k-points): 5 s (bands at 8 k-points) and 8 s (bands at 91 k-points) on 4 vCPUs (AMD EPYC).", "Together these used 2.5 vCPU-minutes."]}}